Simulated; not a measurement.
{"formula": "CuInSeS", "space_group": "Cc", "property": "point defect", "of": {"defect": "N on S's site"}, "method": {"name": "r²SCAN supercell at one k-point, searched from several starting structures in PBEsol, corrected for its size, and set against HSE06's band edges", "program": "VASP 6.6.1, with our DFT code for the band edges and the permittivity, and pydefect 0.10.1 for the correction", "known_error": "Twenty-four acceptors' levels were 0.26 eV from measured ones on average, and mostly too deep; formation energies were 0.5 eV off for Schottky and Frenkel pairs, nearly all in halides, and a like calculation of neutral oxygen vacancies was 0.8 eV off."}, "notes": ["Charges from +1 to −1 were calculated, in a supercell of 48 atoms whose images lie 10.6 Å apart. There, at one mean-value k-point, away from Γ, VASP relaxed eight defect structures with PBEsol, and then, with r²SCAN, the best at each charge that the defect held. A relaxation stops, often at its first step in the second functional, once it is predicted to gain under 4 meV more in the first or 8 meV in the second, and that gain is counted. One that runs out of steps may have up to 50 meV left. The size correction (after Kumagai and Oba) uses a static permittivity of 11.5 to 12.0 by axis, from our DFT code's perturbation theory with r²SCAN. That functional gives this crystal a direct gap of only 0.25 eV, so the permittivity is a rough one, from a coarse k-mesh that avoids the points of high symmetry.", "N₂ is taken as no richer than at 1000 K and 1 bar, and all else is at 0 K.", "Only the nearest neighbours are listed, so longer bonds may be left out.", "The remaining notes are on the crystal's structure and ground state.", "r²SCAN puts Cu's and Ag's filled d levels too high, so such a compound's gap is typically 0.6 to 1.1 eV too narrow, and can close."], "structure": {"cell": {"a": 8.006, "b": 8.007, "c": 6.958, "beta": 125.06}, "sites": [["Cu", "4a", 0, 0.1088, 0], ["In", "4a", 0.0193, 0.3709, 0.4992], ["Se", "4a", 0.3713, 0.1419, 0.2489], ["S", "4a", 0.401, 0.3873, 0.7497]], "relaxed_in": "r²SCAN", "starting_structure": "a calculated one from the Open Quantum Materials Database"}, "values": {"host_band_gap_eV": 1.0, "stable_charges": [0, -1], "transition_levels": [{"charges": "0/-1", "above_valence_band_eV": 0.05, "below_conduction_band_eV": 0.95, "kind": "shallow acceptor"}], "formation_energy_with_fermi_level_at_valence_band_top_eV": {"0": 3.11, "-1": 3.16}, "formation_energy_with_fermi_level_in_mid_gap_eV": 2.65, "growth_for_these_energies": {"favours_the_defect": "most", "chemical_potentials_from_elements_at_0_K_eV": {"N": -1.03, "S": -1.04}, "in_equilibrium_with": ["elemental Cu", "N₂ gas at 1000 K and 1 bar", "solid CuInS₂ from the Materials Project", "solid CuInSe₂ from the Materials Project", "solid InSe from the Materials Project"]}}, "ground_state": {"method": "r²SCAN", "program": "our DFT code", "energy_above_hull_meV_per_atom": 2, "magnetic_order": "none"}, "notes_on_the_results": {"notes": ["Aligned by the mean electrostatic potential, HSE06's valence-band top lies 0.63 eV below r²SCAN's, and its conduction-band bottom 0.11 eV above r²SCAN's, whose gap is 0.26 eV with the supercell's settings. Unless it is said below, a deep level stays put while those edges move, so its depth changes by that edge's shift.", "The level (0/−1) is shallow: no deeper state of its hole was found by a search that began in PBEsol, and a hydrogen-like model with a calculated band mass of 0.51 free-electron masses binds it by roughly 0.05 eV.", "At a charge of −1, it has 2 Cu at 1.95 Å and 2 In at 2.12 Å, where S had 2 Cu at 2.29 Å and 2 In at 2.51 Å.", "These energies put the crystal 2 meV per atom above its competing phases of other formulas, which is within the functional's error, so it is taken as level with them, which narrows the chemical potentials' range or fixes them."]}, "run_times": {"this_property": ["Our DFT code, r²SCAN single point (8 atoms, 60 k-points): 11 s on 4 vCPUs (AMD EPYC).", "Our DFT code, HSE06 single point with band energies (8 atoms, 75 k-points, bands at 1 k-point): 77 s on 16 vCPUs (AMD EPYC).", "Our DFT code, r²SCAN single point with band energies (8 atoms, 5×5×5 k-mesh, bands at 4 k-points): 16 s on 4 vCPUs (AMD EPYC).", "Our DFT code, r²SCAN DFPT permittivity and Born charges with their ground state (8 atoms, 48 k-points): 2.9 min on 16 vCPUs (AMD EPYC).", "Our DFT code, r²SCAN DFPT Γ-point phonons with their ground state (8 atoms, 48 k-points): 13 min on 16 vCPUs (AMD EPYC).", "pydefect, finite-size charge corrections, 7 runs: 2 to 3 s each on 4 vCPUs (AMD EPYC), summing to 15 s.", "Its runs, timed or not, include those on the perfect crystal, and any on an element, but not those behind its hull of competing phases."]}}